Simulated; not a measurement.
{"formula": "Sr3MgZn3", "space_group": "Cmcm", "property": "magnetic ground state among collinear orders", "method": {"name": "r²SCAN", "program": "dft", "known_error": "On metals with no moment on V to Ni or in an f shell in our tests, it told rightly whether a magnet has a net moment or is an antiferromagnet in 4 of 7, gave moments to 7 of 18 that have no magnetic order, and made weak magnets' moments several times too large. Its competing phases and elements may have used any of our builds. Put on one zero, their energies agreed within 0.13 meV per atom in nine of ten, but about one magnetic run in fifty ended in another state."}, "notes": ["The moments are spins alone, and a site's is that within a sphere whose radius is about 0.4 of its atom's shortest bond.", "The polarisation is averaged over about 0.1 eV."], "caution": "Some of these results are doubtful; see the notes after them.", "values": {"magnetic_order": "ferromagnetic", "kind_of_order_is_decided_in_this_method": true, "net_moment_μB_per_formula_unit": 0.34, "magnetisation_T": 0.019, "site_moments_μB": {"Mg": 0.03}, "spin_polarisation_at_fermi_level_percent": 0, "list_of_orders": [{"order": "parallel spins", "energy_meV_per_magnetic_atom": 0}, {"order": "no moments", "energy_meV_per_magnetic_atom": 4.0}]}, "structure": {"cell": {"a": 4.772, "b": 11.578, "c": 14.993}, "sites": [["Sr", "4c", 0, -0.006, 0.25], ["Sr", "8f", 0, 0.285, 0.1047], ["Mg", "4a", 0, 0, 0], ["Zn", "4c", 0, 0.6881, 0.25], ["Zn", "8f", 0, 0.4261, 0.5961]], "relaxed_in": "r²SCAN", "starting_structure": "a calculated one from the Alexandria database"}, "ground_state": {"method": "r²SCAN", "program": "dft", "energy_above_hull_meV_per_atom": 15}, "notes_on_the_results": {"notes": ["By their coarse meshes of k-points, the list's energies can be several meV off.", "DFT often gives a metal weak moments that the real one lacks, so this one's may not be real.", "This is the lowest state found from seven collinear starts. The list's distances and energies, per Zn, are from rougher runs with fewer k-points, on the structure relaxed from parallel spins. With the full k-points, and relaxed only where that promised a gain, the best other state lies 4.2 meV per Zn higher. Most of the moment lies outside the spheres of the atoms that count as magnetic, so these energies aren't couplings between those atoms' spins."]}}